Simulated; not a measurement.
{"formula": "Ba3Sr5MnTi7O24", "space_group": "Cm", "property": "electric field gradients and quadrupole couplings", "method": {"name": "r²SCAN+U (U = 1.7 eV on Mn and 1.4 eV on Ti)", "program": "dft", "known_error": "In our tests on 74 crystals, none a known magnet or with a U, 83 quadrupole couplings lay typically 10% from the measured ones, but small ones can be far off, and in four salts with nearly degenerate d orbitals Fe's Mössbauer splittings were mostly 1.6 to 3 times too large."}, "notes": ["The gradients are for atoms at rest. Vzz is the tensor's principal value of largest size. A coupling is the size of eQVzz/h, for the isotope's tabulated quadrupole moment Q (Stone, IAEA, INDC(NDS)-0833, 2021). A site's number counts its element's sites in the structure's order.", "The gradients are those of the magnetic state, whose order, uneven filling of the orbitals or slight distortion can give a site a gradient or an asymmetry that the structure's symmetry forbids. Where it makes a site's atoms differ, the largest is given. An NQR line leaves out the hyperfine field of that order, which would split it.", "The remaining notes are on the crystal's structure and ground state.", "In our tests on oxides, the gap in r²SCAN with a U missed measured ones by 0.5 eV on average, and was about as often too wide as too narrow.", "r²SCAN+U can choose the wrong magnetic order, or give one to a crystal that really has none."], "structure": {"cell": {"a": 11.121, "b": 11.115, "c": 7.882, "beta": 89.94}, "sites": [["Ba", "2a", 0, 0, 0], ["Ba", "4b", 0.2473, 0.2482, -0.0009], ["Sr", "2a", -0.002, 0, 0.494], ["Sr", "2a", 0.4966, 0, 0.4961], ["Sr", "2a", 0.4945, 0, -0.0036], ["Sr", "4b", 0.2463, 0.2493, 0.4949], ["Mn", "2a", 0.2479, 0, 0.25], ["Ti", "2a", 0.2472, 0, 0.7369], ["Ti", "2a", 0.7447, 0, 0.2476], ["Ti", "2a", 0.7446, 0, 0.7409], ["Ti", "4b", 0.4951, 0.2476, 0.2487], ["Ti", "4b", 0.4957, 0.2492, 0.7409], ["O", "2a", 0.2513, 0, 0.4978], ["O", "2a", 0.253, 0, 0.0093], ["O", "2a", 0.7459, 0, 1.0043], ["O", "2a", 0.7492, 0, 0.5019], ["O", "4b", 0.1232, 0.3761, 0.2581], ["O", "4b", 0.1234, 0.3764, 0.7464], ["O", "4b", 0.1257, 0.125, 0.7431], ["O", "4b", 0.1275, 0.1226, 0.2593], ["O", "4b", 0.3745, 0.3738, 0.2587], ["O", "4b", 0.3748, 0.3739, 0.7448], ["O", "4b", 0.3744, 0.122, 0.2568], ["O", "4b", 0.376, 0.123, 0.7463], ["O", "4b", 0.4991, 0.2461, 1.0038], ["O", "4b", 0.4997, 0.2484, 0.5011]], "relaxed_in": "r²SCAN+U (U = 1.7 eV on Mn and 1.4 eV on Ti)", "starting_structure": "a calculated one from the Materials Project"}, "values": {"sites": {"Ba1": {"Vzz_1e21_V_per_m2": -1.46, "asymmetry": 0.42, "isotope": "137Ba", "quadrupole_coupling_size_MHz": 8.32, "highest_NQR_line_MHz": 4.28}, "Ba2": {"Vzz_1e21_V_per_m2": -1.64, "asymmetry": 0.73, "isotope": "137Ba", "quadrupole_coupling_size_MHz": 9.36, "highest_NQR_line_MHz": 5.09}, "Sr1": {"Vzz_1e21_V_per_m2": -0.72, "asymmetry": 0.24, "isotope": "87Sr", "quadrupole_coupling_size_MHz": 5.32, "highest_NQR_line_MHz": 0.883}, "Sr2": {"Vzz_1e21_V_per_m2": -0.66, "asymmetry": 0.03, "isotope": "87Sr", "quadrupole_coupling_size_MHz": 4.89, "highest_NQR_line_MHz": 0.815}, "Sr3": {"Vzz_1e21_V_per_m2": 0.92, "asymmetry": 0.47, "isotope": "87Sr", "quadrupole_coupling_size_MHz": 6.81, "highest_NQR_line_MHz": 1.11}, "Sr4": {"Vzz_1e21_V_per_m2": 0.73, "asymmetry": 0.61, "isotope": "87Sr", "quadrupole_coupling_size_MHz": 5.36, "highest_NQR_line_MHz": 0.867}, "Mn": {"Vzz_1e21_V_per_m2": -0.38, "asymmetry": 0.26, "Vzz_axis": "along c (towards a neighbouring O)", "isotope": "55Mn", "quadrupole_coupling_size_MHz": 3.05, "highest_NQR_line_MHz": 0.903}, "Ti1": {"Vzz_1e21_V_per_m2": 3.72, "asymmetry": 0.05, "isotope": "49Ti", "quadrupole_coupling_size_MHz": 22.2, "highest_NQR_line_MHz": 4.76}, "Ti2": {"Vzz_1e21_V_per_m2": -0.8, "asymmetry": 0.04, "isotope": "49Ti", "quadrupole_coupling_size_MHz": 4.77, "highest_NQR_line_MHz": 1.02}, "Ti3": {"Vzz_1e21_V_per_m2": 0.52, "asymmetry": 0.5, "isotope": "49Ti", "quadrupole_coupling_size_MHz": 3.1, "highest_NQR_line_MHz": 0.647}, "Ti4": {"Vzz_1e21_V_per_m2": 3.25, "asymmetry": 0.1, "isotope": "49Ti", "quadrupole_coupling_size_MHz": 19.4, "highest_NQR_line_MHz": 4.15}, "Ti5": {"Vzz_1e21_V_per_m2": -0.96, "asymmetry": 0.69, "isotope": "49Ti", "quadrupole_coupling_size_MHz": 5.73, "highest_NQR_line_MHz": 1.16}, "O1": {"Vzz_1e21_V_per_m2": 6.64, "asymmetry": 0.02, "isotope": "17O", "quadrupole_coupling_size_MHz": 4.11, "highest_NQR_line_MHz": 1.23}, "O2": {"Vzz_1e21_V_per_m2": 9.61, "asymmetry": 0.08, "isotope": "17O", "quadrupole_coupling_size_MHz": 5.95, "highest_NQR_line_MHz": 1.78}, "O3": {"Vzz_1e21_V_per_m2": 2.41, "asymmetry": 0.28, "isotope": "17O", "quadrupole_coupling_size_MHz": 1.49, "highest_NQR_line_MHz": 0.441}, "O4": {"Vzz_1e21_V_per_m2": 2.2, "asymmetry": 0.03, "isotope": "17O", "quadrupole_coupling_size_MHz": 1.36, "highest_NQR_line_MHz": 0.408}, "O5": {"Vzz_1e21_V_per_m2": 2.42, "asymmetry": 0.29, "isotope": "17O", "quadrupole_coupling_size_MHz": 1.5, "highest_NQR_line_MHz": 0.442}, "O6": {"Vzz_1e21_V_per_m2": 2.33, "asymmetry": 0.18, "isotope": "17O", "quadrupole_coupling_size_MHz": 1.44, "highest_NQR_line_MHz": 0.43}, "O7": {"Vzz_1e21_V_per_m2": 2.49, "asymmetry": 0.26, "isotope": "17O", "quadrupole_coupling_size_MHz": 1.54, "highest_NQR_line_MHz": 0.456}, "O8": {"Vzz_1e21_V_per_m2": 9.01, "asymmetry": 0.02, "isotope": "17O", "quadrupole_coupling_size_MHz": 5.58, "highest_NQR_line_MHz": 1.67}, "O9": {"Vzz_1e21_V_per_m2": 2.55, "asymmetry": 0.17, "isotope": "17O", "quadrupole_coupling_size_MHz": 1.58, "highest_NQR_line_MHz": 0.471}, "O10": {"Vzz_1e21_V_per_m2": 2.37, "asymmetry": 0.08, "isotope": "17O", "quadrupole_coupling_size_MHz": 1.47, "highest_NQR_line_MHz": 0.44}, "O11": {"Vzz_1e21_V_per_m2": 7.38, "asymmetry": 0.07, "isotope": "17O", "quadrupole_coupling_size_MHz": 4.57, "highest_NQR_line_MHz": 1.37}, "O12": {"Vzz_1e21_V_per_m2": 2.39, "asymmetry": 0.33, "isotope": "17O", "quadrupole_coupling_size_MHz": 1.48, "highest_NQR_line_MHz": 0.434}, "O13": {"Vzz_1e21_V_per_m2": 2.6, "asymmetry": 0.29, "isotope": "17O", "quadrupole_coupling_size_MHz": 1.61, "highest_NQR_line_MHz": 0.476}, "O14": {"Vzz_1e21_V_per_m2": 2.23, "asymmetry": 0.27, "isotope": "17O", "quadrupole_coupling_size_MHz": 1.38, "highest_NQR_line_MHz": 0.408}}}, "ground_state": {"method": "r²SCAN+U", "program": "dft", "energy_above_hull_meV_per_atom": 14, "magnetic_order": "antiferromagnetic"}, "notes_on_the_results": {"notes": ["By Löwdin's projections, Mn's d orbitals hold 4.96 electrons, and dxy + dx²−y² − (dxz + dyz)/2 − dz² is 0.00, with z along the axis of Vzz. These counts move charge from anions to cations, so they compare only between sites with like neighbours, and to about 0.03 electron. A positive imbalance makes Vzz more positive, but uneven p orbitals, which aren't counted, often outweigh it."]}, "run_times": {"this_property": ["r²SCAN+U single point with electric field gradients (80 atoms, 48 k-points, spin-polarised): 5.0 min on 16 vCPUs (AMD EPYC).", "r²SCAN+U single point (80 atoms, 48 k-points, spin-polarised): 7.2 min on 16 vCPUs (AMD EPYC).", "Together these used 3.2 vCPU-hours."]}}